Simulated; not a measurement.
{"formula": "Ba2Sr3As3", "space_group": "P6_3/mcm", "property": "orbital make-up of the electronic states", "method": {"name": "r²SCAN+rVV10, with Löwdin's projections of the states", "program": "our DFT code", "known_error": "In our tests on 61 crystals, our DFT code and VASP agreed within 0.05 eV on a centre and 1 point on a share nine times in ten, but another choice of orbitals often changes a share by 10 to 60% of itself, and typically moves a centre by 0.1 eV, or by 0.3 for an early metal's d and 0.7 for a metal's p."}, "notes": ["Our DFT code projects the states on free atoms' orbitals, made orthogonal by Löwdin's method, and our own script averages over energy, so counts and shares are approximate.", "A shell's centre is the mean energy of the middle 80% of its filled states, over all its element's atoms, and its marks are the means around their 10% and 90% points. Its count includes its share of the bonds, so a formally empty shell has one too.", "Energies are from the Fermi level, and states are counted down to −17 eV. A shell may have gaps between its marks, so its centre is a mean and needn't be a level. Weight in a distant band can pull a mark far out, and the centre too.", "Densities of states are of both spins, and are converged to about 5%, except beside narrow peaks and in dips. Those at the Fermi level are averaged over about 0.1 eV, so beside a steep edge they take in its tail.", "The rest of the states lies in shells that aren't named, such as most elements' outer s, or in no orbital, as between the atoms. Most metals' empty p shells aren't projected on, so their neighbours' counts and shares take in part of that weight.", "The empty d shells of Ba and Sr are projected on for the shares, and not for the counts.", "The d shells of Ba and Sr are wide enough to take in part of the neighbours' states, so their weight at the Fermi level can be too high.", "These states are calculated without spin–orbit coupling, which would split Ba 5p."], "caution": "The crystal's structure or ground state is in some doubt; see the notes after the results.", "structure": {"cell": {"a": 9.171, "c": 7.478}, "sites": [["Ba", "4d", "1/3", "2/3", 0], ["Sr", "6g", 0.2552, 0, 0.25], ["As", "6g", 0.6139, 0, 0.25]], "relaxed_in": "r²SCAN+rVV10", "starting_structure": "a calculated one from the Alexandria database"}, "values": {"filled_shells": {"Ba 5p": {"electrons_per_atom": 6.0, "centre_eV": -14.22, "lower_mark_eV": -14.7, "upper_mark_eV": -13.6}, "As 4s": {"electrons_per_atom": 1.8, "centre_eV": -10.14, "lower_mark_eV": -10.4, "upper_mark_eV": -10.0}, "As 4p": {"electrons_per_atom": 4.9, "centre_eV": -2.16, "lower_mark_eV": -3.0, "upper_mark_eV": -1.5}}, "states_at_the_fermi_level_per_eV_per_atom": 0.096, "mean_states_per_eV_per_atom_in_ranges_from_the_fermi_level": {"−1.5 to 0 eV": 0.16, "−0.3 to 0 eV": 0.095, "0 to 0.3 eV": 0.081, "0 to 1.5 eV": 0.52}, "shares_at_the_fermi_level_percent": {"Sr 4d": 61, "As 4p": 11, "Ba 5d": 10, "As 4s": 1, "the rest": 17}, "states_at_the_fermi_level_per_eV_per_atom_of_its_element": {"Ba 5d": 0.037, "Sr 4d": 0.16, "As 4s": 0.004, "As 4p": 0.029}}, "ground_state": {"method": "r²SCAN+rVV10", "program": "our DFT code", "energy_above_hull_meV_per_atom": 20, "magnetic_order": "ferromagnetic", "kind_of_order_is_decided_in_this_method": false}, "notes_on_the_results": {"notes": ["Within 1.5 eV of the Fermi level the density of states, per eV and atom and averaged over about 0.1 eV, is highest (1.14) at the lower end of that range. Within 1.5 eV of the Fermi level it is lowest (0.056) at −1.05 eV.", "The remaining notes are on the crystal's structure and ground state.", "The magnetic order is undecided, since a rougher run with opposed spins, which are slight within the atomic spheres, ended near or below parallel spins and wasn't followed up. DFT often gives a metal weak moments that the real one lacks, so this one's may not be real."]}, "run_times": {"this_property": ["Our DFT code, r²SCAN+rVV10 single point with density of states, 4 runs (16 atoms, 5×5×5 k-mesh, 9×9×9 k-mesh for the density of states, spin-polarised): 66 s to 1.8 min each on 16 vCPUs (AMD EPYC), summing to 5.8 min.", "Of these, the runs added for the analysis of the shells (methods run: r²SCAN+rVV10) used 47 vCPU-minutes.", "Of these, the runs added for the analysis of the Fermi level (methods run: r²SCAN+rVV10) used 45 vCPU-minutes.", "A calculation may also rest on runs that weren't added for it."]}}